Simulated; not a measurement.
{"formula": "Sc3InSe", "space_group": "P2_1/m", "property": "orbital make-up of the electronic states", "method": {"name": "r²SCAN, with Löwdin's projections of the states", "program": "our DFT code", "known_error": "In our tests on 61 crystals, our DFT code and VASP agreed within 0.05 eV on a centre and 1 point on a share nine times in ten, but another choice of orbitals often changes a share by 10 to 60% of itself, and typically moves a centre by 0.1 eV, or by 0.3 for an early metal's d and 0.7 for a metal's p."}, "notes": ["Our DFT code projects the states on free atoms' orbitals, made orthogonal by Löwdin's method, and our own script averages over energy, so counts and shares are approximate.", "A shell's centre is the mean energy of the middle 80% of its filled states, over all its element's atoms, and its marks are the means around their 10% and 90% points. Its count includes its share of the bonds, so a formally empty shell has one too.", "Energies are from the Fermi level, and states are counted down to −17 eV. A shell may have gaps between its marks, so its centre is a mean and needn't be a level. Weight in a distant band can pull a mark far out, and the centre too.", "Densities of states are of both spins, and are converged to about 5%, except beside narrow peaks and in dips. Those at the Fermi level are averaged over about 0.1 eV, so beside a steep edge they take in its tail.", "The rest of the states lies in shells that aren't named, such as most elements' outer s, or in no orbital, as between the atoms. Most metals' empty p shells aren't projected on, so their neighbours' counts and shares take in part of that weight.", "The d shell of Sc is wide enough to take in part of the neighbours' states, so its weight in the filled states and at the Fermi level can be too high.", "These states are calculated without spin–orbit coupling, which would split In 5p and Se 4p."], "caution": "The crystal's structure or ground state is in some doubt; see the notes after the results.", "values": {"filled_shells": {"Sc 3d": {"electrons_per_atom": 1.9, "centre_eV": -1.64, "lower_mark_eV": -5.6, "upper_mark_eV": -0.2}, "In 5s": {"electrons_per_atom": 1.2, "centre_eV": -5.79, "lower_mark_eV": -7.5, "upper_mark_eV": -3.6}, "In 5p": {"electrons_per_atom": 2.6, "centre_eV": -2.07, "lower_mark_eV": -5.2, "upper_mark_eV": -0.6}, "Se 4p": {"electrons_per_atom": 4.7, "centre_eV": -5.22, "lower_mark_eV": -6.2, "upper_mark_eV": -4.1}}, "states_at_the_fermi_level_per_eV_per_atom": 0.59, "mean_states_per_eV_per_atom_in_ranges_from_the_fermi_level": {"−1.5 to 0 eV": 0.65, "−0.3 to 0 eV": 0.63, "0 to 0.3 eV": 0.86, "0 to 1.5 eV": 0.93}, "shares_at_the_fermi_level_percent": {"Sc 3d": 83, "In 5p": 9, "Se 4p": 1, "In 5s": 1, "the rest": 7}, "states_at_the_fermi_level_per_eV_per_atom_of_its_element": {"Sc 3d": 0.81, "In 5s": 0.017, "In 5p": 0.26, "Se 4p": 0.036}}, "structure": {"cell": {"a": 6.541, "b": 4.045, "c": 8.526, "beta": 100.5}, "sites": [["Sc", "2e", 0.0309, 0.25, 0.1987], ["Sc", "2e", 0.5395, 0.25, 0.1811], ["Sc", "2e", 0.6614, 0.25, 0.5825], ["In", "2e", 0.1631, 0.25, 0.6127], ["Se", "2e", 0.7394, 0.25, 0.9206]], "relaxed_in": "r²SCAN", "starting_structure": "a calculated one from the Alexandria database"}, "ground_state": {"method": "r²SCAN", "program": "our DFT code", "energy_above_hull_meV_per_atom": 107, "magnetic_order": "antiferromagnetic", "kind_of_order_is_decided_in_this_method": false}, "notes_on_the_results": {"notes": ["Within 1.5 eV of the Fermi level the density of states, per eV and atom and averaged over about 0.1 eV, is highest (1.28) at +0.75 eV. Within 1.5 eV of the Fermi level it is lowest (0.39) at −1.25 eV.", "The remaining notes are on the crystal's structure and ground state.", "The magnetic order is undecided, since the lowest states are too close to rank with confidence. DFT often gives a metal weak moments that the real one lacks, so this one's may not be real."]}, "run_times": {"this_property": ["Our DFT code, r²SCAN single point with density of states (20 atoms, 135 k-points, 640-point k-mesh for the density of states, spin-polarised): 2.8 min on 16 vCPUs (AMD EPYC)."]}}